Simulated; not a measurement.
{"formula": "HfVRhAl", "space_group": "F-43m", "property": "refractive index and optical absorption", "method": {"name": "r²SCAN by independent particles, moved to HSE06's gap, without excitons, local fields, phonons or spin–orbit coupling", "program": "dft", "known_error": "We have no test on magnets, and in our tests on 54 other crystals with direct gaps over 1.2 eV, it missed the refractive index measured below the gap by 3% on average."}, "notes": ["In a magnet one shift for all transitions is crude, and those within an ion's own shell, which colour many such crystals, are missing.", "HSE06 can open a false gap in a magnetic chalcogenide, pnictide or intermetallic compound of V, Cr, Fe, Co or Ni that is really a metal, or make a real gap far too wide: in one of our tests three times the measured one.", "The onsets share the error of HSE06's gap. In our tests on 44 magnetic insulators of 3d metals, HSE06 missed the measured gap, mostly an edge of absorption, by 0.7 eV on average, and was usually too wide.", "The remaining notes are on the crystal's structure and ground state.", "In an intermetallic compound, boride, carbide or silicide of a transition metal, the gap in r²SCAN can be too wide as well as too narrow.", "r²SCAN can choose the wrong magnetic order, or give one to a crystal that really has none."], "caution": "Some of these results are doubtful; see the notes after them.", "values": {"refractive_index_at_long_wavelengths": 4.24, "electronic_permittivity": 18.0, "refractive_index_at_589_nm": 5.49, "abbe_number": null, "onset_of_direct_absorption_at_1_per_μm_eV": 1.4, "onset_above_band_gap_eV": 0.21, "onset_of_direct_absorption_at_10_per_μm_eV": 2.12, "direct_absorption_at_589_nm_per_μm": 9.6, "efficiency_of_an_ideal_solar_cell_0.5_μm_thick_by_direct_absorption_percent": 26.6}, "structure": {"cell": {"a": 6.327}, "sites": [["Hf", "4a", 0, 0, 0], ["V", "4c", 0.25, 0.25, 0.25], ["Rh", "4d", 0.75, 0.75, 0.75], ["Al", "4b", 0.5, 0.5, 0.5]], "relaxed_in": "r²SCAN", "starting_structure": "a calculated one from the Alexandria database"}, "ground_state": {"method": "r²SCAN", "program": "dft", "energy_above_hull_meV_per_atom": 0, "magnetic_order": "ferromagnetic"}, "notes_on_the_results": {"notes": ["Every transition is moved up by 0.66 eV, which makes the least direct gap 1.38 eV, as in HSE06. The band gap in HSE06 is 1.19 eV, and without phonons nothing is absorbed between the two.", "The transition across r²SCAN's least direct gap, at Γ, is allowed: its Kane energy 2|p|²/m is 1.76 eV, as a mean over polarisations. Several states lie at each end, and the Kane energy is summed over those at one end.", "Up to 8 eV, the mean ε₂, smoothed by 0.1 eV, has peaks of 44 at 2.9 eV and 19 at 4.6 eV.", "Light of 589 nm lies above the direct gap, so the index there is the real part of a complex one, which we haven't tested and which can change fast with the wavelength. The index rises by 1.4134 from 656 to 486 nm, for an Abbe number of 3.2, which doesn't count, since the crystal absorbs at or near those wavelengths.", "Sunlight (AM1.5G) offers 40.5 mA/cm² above the band gap of 1.19 eV, of which a film 500 nm thick on a mirror, with no reflection at its front, absorbs 32.5 by direct transitions. With only the radiative loss of a perfect absorber with that gap, a film's efficiency would be 26.6%."]}, "run_times": {"this_property": ["HSE06 single point with band energies (4 atoms, 5×5×5 k-mesh, bands at 5 k-points, spin-polarised): 22 s on 16 vCPUs (AMD EPYC).", "r²SCAN single point with independent-particle optics (4 atoms, 9×9×9 k-mesh, 60 bands, k·p interpolation between the k-points, spin-polarised): 37 s on 4 vCPUs (AMD EPYC).", "r²SCAN single point with independent-particle optics (4 atoms, 9×9×9 k-mesh, 1 k-point for the optics, 22 empty bands, spin-polarised): 25 s on 4 vCPUs (AMD EPYC).", "Together these used 10 vCPU-minutes."]}}